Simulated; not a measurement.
{"formula": "CrOF", "space_group": "P2_1/m", "property": "electric field gradients and quadrupole couplings", "method": {"name": "r²SCAN+U (U = 1 eV on Cr)", "program": "dft", "known_error": "In our tests on 74 crystals, none a known magnet or with a U, 83 quadrupole couplings lay typically 10% from the measured ones, but small ones can be far off, and in four salts with nearly degenerate d orbitals Fe's Mössbauer splittings were mostly 1.6 to 3 times too large."}, "notes": ["The gradients are for atoms at rest. Vzz is the tensor's principal value of largest size. A coupling is the size of eQVzz/h, for the isotope's tabulated quadrupole moment Q (Stone, IAEA, INDC(NDS)-0833, 2021). A site's number counts its element's sites in the structure's order.", "The gradients are those of the magnetic state, whose order, uneven filling of the orbitals or slight distortion can give a site a gradient or an asymmetry that the structure's symmetry forbids. Where it makes a site's atoms differ, the largest is given. An NQR line leaves out the hyperfine field of that order, which would split it.", "The remaining notes are on the crystal's structure and ground state.", "In our tests on oxides, the gap in r²SCAN with a U missed measured ones by 0.5 eV on average, and was about as often too wide as too narrow.", "r²SCAN+U can choose the wrong magnetic order, or give one to a crystal that really has none."], "caution": "Some of these results are doubtful; see the notes after them.", "values": {"sites": {"Cr1": {"Vzz_1e21_V_per_m2": -4.87, "asymmetry": 0.28, "isotope": "53Cr", "quadrupole_coupling_size_MHz": 17.7, "highest_NQR_line_MHz": 8.95}, "Cr2": {"Vzz_1e21_V_per_m2": -9.38, "asymmetry": 0.15, "isotope": "53Cr", "quadrupole_coupling_size_MHz": 34.0, "highest_NQR_line_MHz": 17.1}, "Cr3": {"Vzz_1e21_V_per_m2": 6.67, "asymmetry": 0.26, "isotope": "53Cr", "quadrupole_coupling_size_MHz": 24.2, "highest_NQR_line_MHz": 12.2}, "Cr4": {"Vzz_1e21_V_per_m2": 1.98, "asymmetry": 0.82, "isotope": "53Cr", "quadrupole_coupling_size_MHz": 7.18, "highest_NQR_line_MHz": 3.97}, "O1": {"Vzz_1e21_V_per_m2": -7.66, "asymmetry": 0.1, "Vzz_axis": "at 84° to its shortest bond (to Cr)", "isotope": "17O", "quadrupole_coupling_size_MHz": 4.74, "highest_NQR_line_MHz": 1.42}, "O2": {"Vzz_1e21_V_per_m2": -2.02, "asymmetry": 0.75, "Vzz_axis": "at 90° to its shortest bond (to Cr)", "isotope": "17O", "quadrupole_coupling_size_MHz": 1.25, "highest_NQR_line_MHz": 0.344}, "O3": {"Vzz_1e21_V_per_m2": -5.73, "asymmetry": 0.34, "Vzz_axis": "at 86° to its shortest bond (to Cr)", "isotope": "17O", "quadrupole_coupling_size_MHz": 3.55, "highest_NQR_line_MHz": 1.04}, "O4": {"Vzz_1e21_V_per_m2": 3.33, "asymmetry": 0.26, "Vzz_axis": "at 13° to its shortest bond (to Cr)", "isotope": "17O", "quadrupole_coupling_size_MHz": 2.06, "highest_NQR_line_MHz": 0.611}, "F1": {"Vzz_1e21_V_per_m2": -7.06, "asymmetry": 0.88}, "F2": {"Vzz_1e21_V_per_m2": -9.45, "asymmetry": 0.77}, "F3": {"Vzz_1e21_V_per_m2": -3.73, "asymmetry": 0.92}, "F4": {"Vzz_1e21_V_per_m2": -5.46, "asymmetry": 0.26}}}, "structure": {"cell": {"a": 7.623, "b": 2.993, "c": 12.726, "beta": 95.82}, "sites": [["Cr", "2e", 0.119, 0.25, 0.2408], ["Cr", "2e", 0.2277, 0.25, 0.6581], ["Cr", "2e", 0.6609, 0.25, 0.5423], ["Cr", "2e", 0.8364, 0.25, 0.9699], ["O", "2e", 0.0207, 0.25, 0.7285], ["O", "2e", 0.0285, 0.25, 0.0833], ["O", "2e", 0.2572, 0.25, 0.3719], ["O", "2e", 0.4117, 0.25, 0.5611], ["F", "2e", 0.2983, 0.25, 0.9826], ["F", "2e", 0.6743, 0.25, 0.2616], ["F", "2e", 0.7262, 0.25, 0.8186], ["F", "2e", 0.8666, 0.25, 0.4367]], "relaxed_in": "r²SCAN+U (U = 1 eV on Cr)", "starting_structure": "a calculated one from the Alexandria database"}, "ground_state": {"method": "r²SCAN+U", "program": "dft", "energy_above_hull_meV_per_atom": 93, "magnetic_order": "ferrimagnetic"}, "notes_on_the_results": {"notes": ["By Löwdin's projections, O1's p orbital along the axis of Vzz holds 1.81 electrons, and the two across it 1.61 each on average; O3's p orbital along the axis of Vzz holds 1.80 electrons, and the two across it 1.63 each on average; O4's p orbital along the axis of Vzz holds 1.63 electrons, and the two across it 1.71 each on average. These counts move charge from anions to cations, so they compare only between sites with like neighbours, and to about 0.03 electron. In our tests an imbalance of under 0.2 electron followed the gradient poorly.", "Where the asymmetry is near 1, Vzz's sign and axis say little.", "The remaining notes are on the crystal's structure and ground state.", "Another structure of this formula, one from the Materials Project in space group Pmmn, lies 58 meV per atom below the crystal."]}, "run_times": {"this_property": ["r²SCAN+U single point with electric field gradients (24 atoms, 140 k-points, spin-polarised): 76 s on 16 vCPUs (Intel Xeon).", "r²SCAN+U single point (24 atoms, 140 k-points, spin-polarised): 84 s on 16 vCPUs (AMD EPYC).", "Together these used 43 vCPU-minutes."]}}